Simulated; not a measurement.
{"series": "Wet etching of GeF₃–SiH₃, with 3 further water molecules", "what_changes": "the etchant", "about": "These values are gathered from the members' own records, and the series may have further members that aren't given here. A pair of members is compared in the methods that have both. The methods disagree on it if two put it in opposite orders, each by more than any stated margin, and it's otherwise too close to tell if one is within that margin. Signs are counted likewise. A percentage is null where the mean size is within the margin. Agreement between methods doesn't show that they're right.", "quantities": [{"quantity": "the free-energy barrier at 25 °C, in kJ/mol, as the largest rise from the separate reactants, their complex or an intermediate", "methods_and_checks": ["Each cluster is a free molecule, whose name gives the bond that breaks after a dash, or as atoms 1 and 2 of its SMILES, and one step's rate isn't a film's etch rate. The functionals' values are def2-TZVPD single points by PySCF 2.15.1, in SMD water unless another continuum is named, on B3LYP-D4's structures, which a learned potential proposed, and with B3LYP-D4's vibrations. Any CCSD(T) is Psi4 1.11's DLPNO, with MP2's correction to the basis limit and ωB97M-V's solvation. The separate reactants are the cluster alone, and the etchant with its waters, each at 1 mol/L but for water, which is pure. Every method's barrier is along the path whose top is the lowest found by ωB97M-V, though it may start from a minimum beside that path, and every method's highest free energy is on that same path, which needn't be the lowest by the other methods. These calculations missed their check against measurements. ωB97M-V's barriers are 13 kJ/mol (17%) off on average for molecules in water, and order 49 of 53 clearly different pairs rightly, but its differences are about as far off as the measured ones are large. Against films' etch rates it's 27 kJ/mol (30%) off for Si, Ge and their compounds, and 44 (54%) too low for metals' oxides. It orders only 24 of 35 clear pairs of films rightly, and wrongly makes nitride faster than silica in dilute HF, and Ge slower than Si in H₂O₂.", {"for": ["OH⁻"], "about": "Water's own path also runs in such a bath, so a barrier above water's doesn't mean that this etchant slows the step."}, {"for": ["H₂O₂, as an oxidant", "HO₂⁻, as an oxidant", "peracetic acid, as an oxidant"], "about": "In our oxidations by peroxides, ωB97M-V is on average 14 kJ/mol (about 12% of the barrier) above CCSD(T) at 100 highest saddles whose O–O is over 1.7 Å, by up to 49, but on average level with it at 292 shorter ones. So a barrier with a long O–O is probably too high, and its choice between two mechanisms with unlike O–O lengths is unreliable."}, {"for": ["H₂O₂, as an oxidant", "HO₂⁻, as an oxidant", "peracetic acid, as an oxidant"], "about": "The products' complex is the lowest oxidised form that was found, which may lie further steps beyond the last saddle."}], "members": [{"member": "water", "note": "Associative.", "ωB97M-V": 189.7, "PBE0-D3(BJ)": 179.8, "r²SCAN-D4": 156.6, "LC-ωPBE-D3(BJ)": 186.4, "ωB97M-V in C-PCM": 192.5}, {"member": "OH⁻", "note": "Associative.", "ωB97M-V": 154.2, "PBE0-D3(BJ)": 147.6, "r²SCAN-D4": 140.8, "LC-ωPBE-D3(BJ)": 160.5, "CCSD(T)": 167.8, "ωB97M-V in C-PCM": 148.5}, {"member": "HF", "note": "Associative.", "ωB97M-V": 180.7, "PBE0-D3(BJ)": 180.3, "r²SCAN-D4": 151.0, "LC-ωPBE-D3(BJ)": 184.0, "CCSD(T)": 210.8, "ωB97M-V in C-PCM": 188.9}, {"member": "F⁻", "note": "Associative.", "ωB97M-V": 160.0, "PBE0-D3(BJ)": 150.0, "r²SCAN-D4": 135.0, "LC-ωPBE-D3(BJ)": 163.4, "CCSD(T)": 177.2, "ωB97M-V in C-PCM": 156.8}, {"member": "HF₂⁻", "note": "Associative.", "ωB97M-V": 142.7, "PBE0-D3(BJ)": 139.6, "r²SCAN-D4": 115.8, "LC-ωPBE-D3(BJ)": 150.8, "ωB97M-V in C-PCM": 136.5}, {"member": "H₂O₂, as an oxidant", "note": "Oxidation in several steps.", "ωB97M-V": 72.4, "PBE0-D3(BJ)": 50.4, "r²SCAN-D4": 28.3, "LC-ωPBE-D3(BJ)": 84.4, "ωB97M-V in C-PCM": 67.4}, {"member": "HO₂⁻, as an oxidant", "note": "Oxidation in several steps. Its record lists a doubt.", "ωB97M-V": 78.1, "PBE0-D3(BJ)": 56.2, "r²SCAN-D4": 22.6, "LC-ωPBE-D3(BJ)": 89.7, "ωB97M-V in C-PCM": 73.0}, {"member": "peracetic acid, as an oxidant", "note": "Oxidation in several steps.", "ωB97M-V": 77.9, "PBE0-D3(BJ)": 53.7, "r²SCAN-D4": 30.2, "LC-ωPBE-D3(BJ)": 87.4, "ωB97M-V in C-PCM": 80.1}], "agreement": {"margin": 4.0, "all methods": {"on_each_member's_sign": {"agree": 8, "disagree": 0}, "on_each_pair's_order": {"agree": 23, "disagree": 2, "too_close_to_tell": 3}}, "PBE0-D3(BJ) against ωB97M-V": {"on_each_member's_sign": {"agree": 8, "disagree": 0}, "on_each_pair's_order": {"agree": 24, "disagree": 0, "too_close_to_tell": 4}, "mean_difference": -12.3, "mean_absolute_difference_as_percent_of_the_mean_size": 9.3, "mean_absolute_difference_in_changes_between_members_as_percent_of_their_mean_size": 19.3}, "r²SCAN-D4 against ωB97M-V": {"on_each_member's_sign": {"agree": 8, "disagree": 0}, "on_each_pair's_order": {"agree": 24, "disagree": 2, "too_close_to_tell": 2}, "mean_difference": -34.4, "mean_absolute_difference_as_percent_of_the_mean_size": 26.1, "mean_absolute_difference_in_changes_between_members_as_percent_of_their_mean_size": 29.1}, "LC-ωPBE-D3(BJ) against ωB97M-V": {"on_each_member's_sign": {"agree": 8, "disagree": 0}, "on_each_pair's_order": {"agree": 24, "disagree": 0, "too_close_to_tell": 4}, "mean_difference": 6.36, "mean_absolute_difference_as_percent_of_the_mean_size": 5.4, "mean_absolute_difference_in_changes_between_members_as_percent_of_their_mean_size": 10.6}, "ωB97M-V in C-PCM against ωB97M-V": {"on_each_member's_sign": {"agree": 8, "disagree": 0}, "on_each_pair's_order": {"agree": 26, "disagree": 0, "too_close_to_tell": 2}, "mean_difference": -1.5, "mean_absolute_difference_as_percent_of_the_mean_size": 3.6, "mean_absolute_difference_in_changes_between_members_as_percent_of_their_mean_size": 10.5}, "CCSD(T) against ωB97M-V": {"on_each_member's_sign": {"agree": 3, "disagree": 0}, "on_each_pair's_order": {"agree": 3, "disagree": 0}, "mean_difference": 20.3, "mean_absolute_difference_as_percent_of_the_mean_size": 12.3, "mean_absolute_difference_in_changes_between_members_as_percent_of_their_mean_size": 62.3}}}, {"quantity": "the path's highest free energy above the separate reactants at 25 °C, in kJ/mol", "methods_and_checks": ["Each cluster is a free molecule, whose name gives the bond that breaks after a dash, or as atoms 1 and 2 of its SMILES, and one step's rate isn't a film's etch rate. The functionals' values are def2-TZVPD single points by PySCF 2.15.1, in SMD water unless another continuum is named, on B3LYP-D4's structures, which a learned potential proposed, and with B3LYP-D4's vibrations. Any CCSD(T) is Psi4 1.11's DLPNO, with MP2's correction to the basis limit and ωB97M-V's solvation. The separate reactants are the cluster alone, and the etchant with its waters, each at 1 mol/L but for water, which is pure. Every method's barrier is along the path whose top is the lowest found by ωB97M-V, though it may start from a minimum beside that path, and every method's highest free energy is on that same path, which needn't be the lowest by the other methods. These calculations missed their check against measurements. ωB97M-V's barriers are 13 kJ/mol (17%) off on average for molecules in water, and order 49 of 53 clearly different pairs rightly, but its differences are about as far off as the measured ones are large. Against films' etch rates it's 27 kJ/mol (30%) off for Si, Ge and their compounds, and 44 (54%) too low for metals' oxides. It orders only 24 of 35 clear pairs of films rightly, and wrongly makes nitride faster than silica in dilute HF, and Ge slower than Si in H₂O₂.", {"for": ["OH⁻"], "about": "Water's own path also runs in such a bath, so a barrier above water's doesn't mean that this etchant slows the step."}, {"for": ["H₂O₂, as an oxidant", "HO₂⁻, as an oxidant", "peracetic acid, as an oxidant"], "about": "In our oxidations by peroxides, ωB97M-V is on average 14 kJ/mol (about 12% of the barrier) above CCSD(T) at 100 highest saddles whose O–O is over 1.7 Å, by up to 49, but on average level with it at 292 shorter ones. So a barrier with a long O–O is probably too high, and its choice between two mechanisms with unlike O–O lengths is unreliable."}, {"for": ["H₂O₂, as an oxidant", "HO₂⁻, as an oxidant", "peracetic acid, as an oxidant"], "about": "The products' complex is the lowest oxidised form that was found, which may lie further steps beyond the last saddle."}], "members": [{"member": "water", "ωB97M-V": 189.7, "PBE0-D3(BJ)": 179.8, "r²SCAN-D4": 156.6, "LC-ωPBE-D3(BJ)": 186.4, "ωB97M-V in C-PCM": 192.5}, {"member": "OH⁻", "ωB97M-V": 83.5, "PBE0-D3(BJ)": 84.8, "r²SCAN-D4": 68.9, "LC-ωPBE-D3(BJ)": 95.9, "CCSD(T)": 106.1, "ωB97M-V in C-PCM": 70.8}, {"member": "HF", "ωB97M-V": 180.7, "PBE0-D3(BJ)": 180.3, "r²SCAN-D4": 150.1, "LC-ωPBE-D3(BJ)": 184.0, "CCSD(T)": 210.8, "ωB97M-V in C-PCM": 188.9}, {"member": "F⁻", "ωB97M-V": 144.2, "PBE0-D3(BJ)": 139.5, "r²SCAN-D4": 113.4, "LC-ωPBE-D3(BJ)": 156.2, "CCSD(T)": 172.9, "ωB97M-V in C-PCM": 133.3}, {"member": "HF₂⁻", "ωB97M-V": 142.7, "PBE0-D3(BJ)": 139.6, "r²SCAN-D4": 105.5, "LC-ωPBE-D3(BJ)": 150.8, "ωB97M-V in C-PCM": 134.3}, {"member": "H₂O₂, as an oxidant", "ωB97M-V": 27.8, "PBE0-D3(BJ)": 32.3, "r²SCAN-D4": 28.3, "LC-ωPBE-D3(BJ)": 53.2, "ωB97M-V in C-PCM": 25.1}, {"member": "HO₂⁻, as an oxidant", "ωB97M-V": 20.2, "PBE0-D3(BJ)": 25.4, "r²SCAN-D4": 19.1, "LC-ωPBE-D3(BJ)": 26.5, "ωB97M-V in C-PCM": 17.4}, {"member": "peracetic acid, as an oxidant", "ωB97M-V": 28.6, "PBE0-D3(BJ)": 34.1, "r²SCAN-D4": 30.2, "LC-ωPBE-D3(BJ)": 57.3, "ωB97M-V in C-PCM": 32.3}], "agreement": {"margin": 4.0, "all methods": {"on_each_member's_sign": {"agree": 8, "disagree": 0}, "on_each_pair's_order": {"agree": 25, "disagree": 0, "too_close_to_tell": 3}}, "PBE0-D3(BJ) against ωB97M-V": {"on_each_member's_sign": {"agree": 8, "disagree": 0}, "on_each_pair's_order": {"agree": 25, "disagree": 0, "too_close_to_tell": 3}, "mean_difference": -0.2, "mean_absolute_difference_as_percent_of_the_mean_size": 4.2, "mean_absolute_difference_in_changes_between_members_as_percent_of_their_mean_size": 7.7}, "r²SCAN-D4 against ωB97M-V": {"on_each_member's_sign": {"agree": 8, "disagree": 0}, "on_each_pair's_order": {"agree": 26, "disagree": 0, "too_close_to_tell": 2}, "mean_difference": -18.2, "mean_absolute_difference_as_percent_of_the_mean_size": 18.3, "mean_absolute_difference_in_changes_between_members_as_percent_of_their_mean_size": 23.1}, "LC-ωPBE-D3(BJ) against ωB97M-V": {"on_each_member's_sign": {"agree": 8, "disagree": 0}, "on_each_pair's_order": {"agree": 25, "disagree": 0, "too_close_to_tell": 3}, "mean_difference": 11.6, "mean_absolute_difference_as_percent_of_the_mean_size": 12.2, "mean_absolute_difference_in_changes_between_members_as_percent_of_their_mean_size": 15.1}, "ωB97M-V in C-PCM against ωB97M-V": {"on_each_member's_sign": {"agree": 8, "disagree": 0}, "on_each_pair's_order": {"agree": 25, "disagree": 0, "too_close_to_tell": 3}, "mean_difference": -2.85, "mean_absolute_difference_as_percent_of_the_mean_size": 6.4, "mean_absolute_difference_in_changes_between_members_as_percent_of_their_mean_size": 10.7}, "CCSD(T) against ωB97M-V": {"on_each_member's_sign": {"agree": 3, "disagree": 0}, "on_each_pair's_order": {"agree": 3, "disagree": 0}, "mean_difference": 27.1, "mean_absolute_difference_as_percent_of_the_mean_size": 19.9, "mean_absolute_difference_in_changes_between_members_as_percent_of_their_mean_size": 7.7}}}, {"quantity": "the free energy of the whole reaction with the neutral reagent, between separate molecules with no explicit water at 25 °C, in kJ/mol", "methods_and_checks": ["Each cluster is a free molecule, whose name gives the bond that breaks after a dash, or as atoms 1 and 2 of its SMILES, and one step's rate isn't a film's etch rate. The functionals' values are def2-TZVPD single points by PySCF 2.15.1, in SMD water unless another continuum is named, on B3LYP-D4's structures, which a learned potential proposed, and with B3LYP-D4's vibrations. Any CCSD(T) is Psi4 1.11's DLPNO, with MP2's correction to the basis limit and ωB97M-V's solvation. The separate reactants are the cluster alone, and the etchant with its waters, each at 1 mol/L but for water, which is pure.", "Against eight measured equilibria, ωB97M-V's net reactions are 28 kJ/mol (109%) too favourable for the four in which HF replaces a borate's OH, and 6 (47%) off on average for the rest.", {"for": ["HF"], "about": "Against the NBS tables (Wagman et al., J. Phys. Chem. Ref. Data 11, Suppl. 2, 1982), ωB97M-V in SMD hydrates a lone HF 14 kJ/mol (43%) too weakly, and a water 4 kJ/mol (16%) too strongly, which by itself makes the side with HF too high."}], "members": [{"member": "water", "ωB97M-V": 4.5, "PBE0-D3(BJ)": 13.8, "r²SCAN-D4": 1.9, "LC-ωPBE-D3(BJ)": 7.6, "CCSD(T)": 5.2, "ωB97M-V in C-PCM": 4.0}, {"member": "HF", "ωB97M-V": 9.3, "PBE0-D3(BJ)": 19.8, "r²SCAN-D4": 4.1, "LC-ωPBE-D3(BJ)": 12.8, "CCSD(T)": 12.6, "ωB97M-V in C-PCM": 12.2}, {"member": "H₂O₂, as an oxidant", "ωB97M-V": -400.3, "PBE0-D3(BJ)": -384.4, "r²SCAN-D4": -396.6, "LC-ωPBE-D3(BJ)": -399.8, "CCSD(T)": -413.7, "ωB97M-V in C-PCM": -401.5}, {"member": "peracetic acid, as an oxidant", "ωB97M-V": -403.7, "PBE0-D3(BJ)": -385.4, "r²SCAN-D4": -390.5, "LC-ωPBE-D3(BJ)": -404.1, "CCSD(T)": -414.3, "ωB97M-V in C-PCM": -403.0}], "agreement": {"margin": 4.0, "all methods": {"on_each_member's_sign": {"agree": 3, "disagree": 0, "too_close_to_tell": 1}, "on_each_pair's_order": {"agree": 4, "disagree": 1, "too_close_to_tell": 1}}, "PBE0-D3(BJ) against ωB97M-V": {"on_each_member's_sign": {"agree": 4, "disagree": 0}, "on_each_pair's_order": {"agree": 5, "disagree": 0, "too_close_to_tell": 1}, "mean_difference": 13.5, "mean_absolute_difference_as_percent_of_the_mean_size": 6.6, "mean_absolute_difference_in_changes_between_members_as_percent_of_their_mean_size": 2.0}, "r²SCAN-D4 against ωB97M-V": {"on_each_member's_sign": {"agree": 3, "disagree": 0, "too_close_to_tell": 1}, "on_each_pair's_order": {"agree": 4, "disagree": 0, "too_close_to_tell": 2}, "mean_difference": 2.27, "mean_absolute_difference_as_percent_of_the_mean_size": 3.0, "mean_absolute_difference_in_changes_between_members_as_percent_of_their_mean_size": 3.7}, "LC-ωPBE-D3(BJ) against ωB97M-V": {"on_each_member's_sign": {"agree": 4, "disagree": 0}, "on_each_pair's_order": {"agree": 5, "disagree": 0, "too_close_to_tell": 1}, "mean_difference": 1.67, "mean_absolute_difference_as_percent_of_the_mean_size": 0.9, "mean_absolute_difference_in_changes_between_members_as_percent_of_their_mean_size": 0.9}, "CCSD(T) against ωB97M-V": {"on_each_member's_sign": {"agree": 4, "disagree": 0}, "on_each_pair's_order": {"agree": 5, "disagree": 0, "too_close_to_tell": 1}, "mean_difference": -5.0, "mean_absolute_difference_as_percent_of_the_mean_size": 3.4, "mean_absolute_difference_in_changes_between_members_as_percent_of_their_mean_size": 3.7}, "ωB97M-V in C-PCM against ωB97M-V": {"on_each_member's_sign": {"agree": 3, "disagree": 0, "too_close_to_tell": 1}, "on_each_pair's_order": {"agree": 5, "disagree": 0, "too_close_to_tell": 1}, "mean_difference": 0.475, "mean_absolute_difference_as_percent_of_the_mean_size": 0.6, "mean_absolute_difference_in_changes_between_members_as_percent_of_their_mean_size": 0.8}}}]}